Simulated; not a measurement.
{"material": "amorphous Ge₄₀S₃₃Te₂₇", "nominal_atomic_percent": {"Ge": 40.0, "S": 33.0, "Te": 27.0}, "how_its_cells_were_made": "A learned potential (a NEP) cooled 6 melts of about 100 atoms (starting temperature 1200 K) at 0.7 K/ps, under 0.3 GPa, and another, PET-MAD, annealed them. VASP, in r²SCAN+rVV10 without spin, then relaxed each glass's atoms and volume at 0 K. The melts were cooled under a load, which was chosen to bring six trial glasses near their measured densities. So fast a quench leaves more disorder than a real glass has, and the composition may really crystallise or unmix.", "cell": "Number 3 of 6. One cell's values scatter about the glass's.", "atoms_in_the_cell": {"Ge": 40, "S": 33, "Te": 27}, "structure": {"method": "A learned potential's quench, last relaxed in r²SCAN+rVV10 by our DFT code.", "cubic_cell_side_angstrom": 14.195, "positions_angstrom": {"Ge": [[10.07, 5.95, 13.35], [6.68, 9.15, 8.71], [7.76, 6.41, 0.24], [0.39, 9.5, 9.85], [9.16, 7.58, 4.21], [1.65, 12.81, 9.11], [9.81, 11.25, 8.73], [12.32, 8.61, 9.54], [10.74, 13.51, 8.49], [3.39, 13.29, 0.99], [11.99, 6.75, 11.08], [4.0, 6.5, 9.19], [9.53, 13.66, 2.63], [12.87, 2.37, 5.27], [0.43, 3.68, 2.38], [5.79, 10.24, 0.47], [12.01, 12.87, 5.11], [4.53, 13.4, 4.24], [11.63, 1.14, 2.39], [4.04, 5.3, 13.03], [5.55, 3.32, 9.57], [3.97, 4.29, 6.71], [9.98, 2.58, 7.55], [0.27, 0.99, 14.14], [2.03, 9.89, 13.67], [0.8, 5.85, 5.24], [8.98, 9.98, 1.57], [12.51, 3.58, 12.3], [13.17, 6.81, 1.82], [13.61, 11.55, 2.41], [2.2, 2.11, 7.67], [6.12, 2.78, 13.15], [9.84, 9.29, 7.25], [5.76, 5.48, 2.33], [2.18, 7.26, 7.66], [11.03, 2.33, 10.75], [8.37, 4.76, 5.57], [4.37, 11.62, 7.41], [7.17, 13.15, 0.99], [8.15, 0.47, 11.36]], "S": [[7.75, 4.58, 1.66], [11.8, 3.0, 8.72], [8.99, 0.61, 7.97], [1.45, 9.39, 7.88], [1.23, 0.74, 9.3], [10.55, 2.46, 5.41], [12.56, 13.62, 7.16], [8.42, 7.85, 8.21], [14.16, 11.7, 10.08], [9.81, 7.9, 2.09], [0.29, 2.52, 12.52], [11.32, 4.18, 14.1], [13.59, 5.21, 11.21], [10.0, 5.77, 11.07], [4.34, 3.37, 0.16], [5.56, 5.63, 7.83], [13.3, 6.68, 4.2], [8.52, 4.26, 7.78], [4.62, 2.16, 7.71], [11.87, 8.4, 7.38], [2.63, 7.17, 5.45], [1.37, 1.75, 1.77], [13.15, 0.25, 3.9], [12.27, 0.67, 0.3], [1.55, 3.92, 4.31], [10.28, 5.82, 4.96], [9.82, 13.04, 4.82], [9.48, 9.62, 5.08], [8.83, 2.66, 10.84], [5.09, 12.24, 13.83], [0.7, 5.36, 1.03], [12.99, 10.96, 4.61], [12.41, 3.31, 3.01]], "Te": [[11.52, 13.98, 10.93], [5.7, 0.67, 2.44], [5.34, 1.12, 11.32], [6.74, 10.54, 2.92], [4.1, 8.33, 0.32], [0.58, 9.14, 1.74], [10.96, 11.73, 1.22], [1.49, 8.1, 11.69], [1.85, 12.08, 6.48], [3.09, 4.37, 10.44], [11.81, 7.99, 13.37], [2.28, 0.4, 5.36], [6.64, 5.14, 12.14], [1.3, 12.88, 13.46], [5.29, 8.21, 10.7], [5.06, 9.23, 6.66], [8.0, 9.92, 13.33], [3.96, 12.05, 9.95], [8.16, 1.34, 14.05], [7.35, 11.58, 9.47], [7.58, 2.5, 4.5], [6.12, 13.13, 6.25], [0.22, 5.55, 7.77], [6.75, 6.73, 4.74], [3.29, 11.4, 3.06], [5.05, 3.54, 4.26], [10.77, 10.2, 10.88]]}}, "density": {"method": "The volume that VASP's r²SCAN+rVV10 gave after the learned potential's quench.", "known_error": "It was about 4% under the measured density in 32 chalcogenide glasses and films.", "g_per_cm3": 4.3}, "thermal_conductivity": {"method": "Calculated by the harmonic theory of Allen and Feldman, in r²SCAN+rVV10 without spin, by our plane-wave PAW DFT code. That relaxed the cell's atoms again at its volume, to 0.003 eV/Å, and found its force constants by perturbation theory, at 300 eV and Γ. They were interpolated to 4×4×4 wavevectors, with the long-ranged forces of the Born charges. A mode's diffusivity sums its couplings to the others by the heat flux, and we gave that sum's delta function a Gaussian's standard deviation of 0.46 meV, which is four spacings of the lower half of the modes. The modes have Bose–Einstein statistics, and the structure is frozen at every temperature. Anharmonicity, the long free paths of sound waves, any electrons' heat and a film's interfaces are left out.", "known_error": "It usually reads low, and it failed its check on changes. For about 35 chalcogenide glasses and films at room temperature, it gave a median of about 0.75 of the measured value, and 0.6 to 1.15 for eight in ten. Most bulk selenides read about 0.7, as did Ge₂Sb₂Te₅, the best-measured film, while one laboratory's films and two Te-rich glasses mostly read high. It followed the changes among bulk Ge–Ga–Se glasses, but among like tellurides it did worse than assuming none. Other temperatures are unchecked, and many such glasses soften or crystallise below 600 K.", "at_300_k_w_per_m_k": 0.167, "along_x_y_and_z_at_300_k_w_per_m_k": [0.144, 0.189, 0.169], "by_temperature_w_per_m_k": {"100 K": 0.146, "150 K": 0.158, "200 K": 0.163, "250 K": 0.166, "300 K": 0.167, "400 K": 0.169, "500 K": 0.17, "600 K": 0.17}}, "dielectric_response": {"method": "Perturbation theory in r²SCAN+rVV10 by our DFT code, on one shifted k-point, with the ions' part from the harmonic modes at Γ. One soft mode can dominate that part in a cell.", "known_error": "These weren't checked against measurements, and defect levels in a quenched cell's gap can inflate them. In 99 chalcogenide cells the electronic constant was a median 6% above that of a method in VASP, and the static one 9%. In this cell, the program warned that the k-points may be too few for this response.", "electronic_dielectric_constant": 9.95, "static_dielectric_constant": 15.8, "mean_born_charges_e": {"Ge": 2.26, "S": -1.96, "Te": -0.95}}, "run_times": ["r²SCAN+rVV10 relaxation, perturbation theory with a field and Allen–Feldman sums in our DFT code (100 atoms): 802 s on 16 vCPUs (AMD EPYC)."]}